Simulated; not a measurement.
{"formula": "Bi2W2O9", "space_group": "Pbcn", "property": "band gap under pressure", "method": {"name": "r²SCAN, from cells of slightly less and more volume with the shape and atoms relaxed, at 0 K", "program": "dft", "known_error": "In our tests of r²SCAN on nine mostly stiff crystals without moments, the gap's dE/d ln V was on average 1.0 eV from the measured one and its dE/dP 7 meV per GPa, though a soft crystal's error per GPa can be many times that."}, "notes": ["The slopes leave out spin–orbit coupling, which can change them."], "values": {"gap_slope_with_pressure_meV_per_GPa": -59.3, "gap_slope_with_log_volume_eV": 4.04, "least_direct_gap_slope_with_log_volume_eV": 3.58, "hydrostatic_bulk_modulus_GPa": 68.1}, "structure": {"cell": {"a": 23.837, "b": 5.437, "c": 5.458}, "sites": [["Bi", "8d", 0.1963, 0.2282, 0.134], ["W", "8d", 0.0764, 0.2543, 0.6666], ["O", "4c", 0, 0.6911, 0.25], ["O", "8d", 0.0655, 0.0423, 0.4256], ["O", "8d", 0.0879, 0.4695, 0.9937], ["O", "8d", 0.1514, 0.1809, 0.7269], ["O", "8d", 0.2498, 0.0121, 0.414]], "relaxed_in": "r²SCAN", "starting_structure": "a measured one from the Crystallography Open Database"}, "ground_state": {"method": "r²SCAN", "program": "dft", "energy_above_hull_meV_per_atom": 0, "band_gap_eV": 2.82, "band_gap_with_spin_orbit_eV": 2.73, "magnetic_order": "none"}, "notes_on_the_results": {"notes": ["With 2% less and more volume (steps of 0.02 in ln V), and the shape and atoms relaxed, the pressure changes by +1.44 and −1.28 GPa, which is a bulk modulus of 68.1 GPa. Each 1% of volume changes a by 0.28%, b by 0.29% and c by 0.43%.", "The r²SCAN gap changes by −78 meV when squeezed and by +83 meV when stretched, so dE/d ln V is 4.04 eV and dE/dP is −59.3 meV per GPa.", "The least direct gap changes by −69 meV when squeezed and by +74 meV when stretched, so its dE/d ln V is 3.58 eV and its dE/dP is −52.5 meV per GPa.", "The remaining notes are on the crystal's structure and ground state.", "Without spin–orbit coupling, a wide gap in r²SCAN of an oxide of Bi is typically within about 10% of the measured edge of absorption."]}, "run_times": {"this_property": ["r²SCAN relaxation in a fixed cell, 6 runs (52 atoms, 50 k-points): from 51 s (4 steps) to 2.4 min (9 steps) on 16 vCPUs (AMD EPYC), summing to 9.6 min.", "r²SCAN single point with band energies, 3 runs (52 atoms, 18 k-points, bands at 33 k-points): 26 to 36 s each on 16 vCPUs (AMD EPYC), summing to 97 s.", "Together these used 3.0 vCPU-hours."]}}